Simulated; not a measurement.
{"formula": "Na3MnIn3S8", "space_group": "R-3m", "property": "relaxed structure and formation energy", "method": {"name": "r²SCAN", "program": "dft", "known_error": "On compounds other than oxides and halides in our tests, it missed measured formation enthalpies by 0.06 eV per atom and volumes by 1.6% on average. Its competing phases and elements may have used any of our builds. Put on one zero, their energies agreed within 0.13 meV per atom in nine of ten, but about one magnetic run in fifty ended in another state."}, "notes": ["A learned potential took the relaxation's first steps, and DFT finished it. No distortion of lower symmetry was looked for, except any that an order of spins or orbitals brings, so the crystal may be unstable against one.", "The hull is built from a list of measured and predicted phases of these elements, in the same method. Most of those were relaxed by a learned potential and then loosely by DFT, which in a few left the potential's cell as it was.", "In our tests the cohesive energies of 22 transition metals missed by 0.4 eV per atom on average, and a compound carries its elements' errors in proportion.", "A label such as S1 counts that element's sites, in the structure's order.", "Our list of phases has no other structure of this formula, so none was compared.", "Its gap is called direct or indirect in the zone of the magnetic cell, which is twice as large as the crystal's primitive cell and folds its bands.", "r²SCAN can choose the wrong magnetic order, or give one to a crystal that really has none."], "caution": "Some of these results are doubtful; see the notes after them.", "values": {"formation_energy_eV_per_atom": -1.007, "energy_above_hull_meV_per_atom": 35, "cohesive_energy_eV_per_atom": 3.49, "band_gap_eV": 1.12, "gap_is_direct": true, "least_direct_gap_eV": 1.12, "density_g_per_cm3": 3.71, "volume_Å3_per_atom": 21.65, "magnetic_order": "antiferromagnetic", "kind_of_order_is_decided_in_this_method": true, "net_moment_μB_per_formula_unit": 0.0, "dimensions_of_bonding": 3, "is_polar": false, "nearest_neighbours_Å": {"Mn–S": 2.42, "In–S": 2.61, "Na–S": 2.87}, "neighbours": {"Na": "6 S at 2.87 Å [NaS₆ octahedron, angles 74 to 106°]", "Mn": "6 S at 2.42 Å [MnS₆ octahedron]", "In": "6 S (2 at 2.61 and 4 at 2.64 Å) [InS₆ octahedron, angles 80 to 100°]", "S1": "3 In at 2.61 Å and 3 Na at 2.87 Å", "S2": "1 Mn at 2.42 Å, 2 In at 2.64 Å and 2 Na at 2.87 Å"}, "shortest_distances_of_other_pairs_Å": {"Na–Na": 3.74, "Mn–In": 3.74, "In–In": 3.74, "Na–Mn": 3.99, "Na–In": 3.99}, "lowest_mixture_of_other_formulas": [{"formula": "NaInS2", "space_group": "R-3m", "share_of_atoms": 0.8, "formation_energy_eV_per_atom": -1.107, "structure_is_from": "the Materials Project"}, {"formula": "MnS2", "space_group": "P-3m1", "share_of_atoms": 0.2, "formation_energy_eV_per_atom": -0.782, "structure_is_by_analogy": true}], "energy_above_that_mixture_meV_per_atom": 35}, "structure": {"cell": {"a": 7.477, "c": 20.123}, "sites": [["Na", "9d", 0.5, 0, 0.5], ["Mn", "3a", 0, 0, 0], ["In", "9e", 0.5, 0, 0], ["S", "6c", 0, 0, 0.2603], ["S", "18h", 0.1533, 0.8467, 0.0684]], "relaxed_in": "r²SCAN", "before_relaxation": {"source": "a calculated one from the Alexandria database", "space_group": "R-3m", "cell": {"a": 7.52, "c": 20.378}, "sites": [["Na", "9d", 0.5, 0, 0.5], ["Mn", "3a", 0, 0, 0], ["In", "9e", 0.5, 0, 0], ["S", "6c", 0, 0, 0.2605], ["S", "18h", 0.1518, 0.8482, 0.0676]]}}, "notes_on_the_results": {"notes": ["Through its 6 S, Na shares edges with 4 Na, 2 Mn and 4 In, and corners with 6 In. Through its 6 S, Mn shares edges with 6 Na and 6 In. Through its 6 S, In shares edges with 4 Na, 2 Mn and 4 In, and corners with 6 Na.", "The formation energy is relative to bcc Na, antiferromagnetic δ-Mn (lower in r²SCAN than its usual form), tetragonal In and orthorhombic S₈.", "Without a U, the gap in r²SCAN of a compound with moments on an open d shell can be several times too narrow."]}, "run_times": {"relaxation_and_ground_state": ["The learned potential PET-OMat, first guess at the structure, which DFT may not use (15 atoms): 10 s on 4 vCPUs (AMD EPYC).", "r²SCAN single point, 6 runs (spin-polarised): from 6 s (15 atoms, 25 k-points, light settings) to 14 s (15 atoms, 5×5×5 k-mesh) on 4 vCPUs (AMD EPYC), summing to 49 s.", "r²SCAN single point, 4 runs (spin-polarised): from 11 s (30 atoms, 18 k-points, light settings) to 23 s (30 atoms, 16 k-points, light settings) on 16 vCPUs (Intel Xeon), summing to 65 s.", "r²SCAN relaxation (15 atoms, 3×3×3 k-mesh, spin-polarised, 5 steps): 13 s on 16 vCPUs (Intel Xeon).", "r²SCAN single point with band energies, 3 runs (30 atoms, 64 k-points, spin-polarised): from 40 s (bands at 10 k-points) to 77 s (bands at 55 k-points) on 16 vCPUs (Intel Xeon), summing to 3.0 min.", "Together these used 73 vCPU-minutes."]}}